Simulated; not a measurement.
{"formula": "RbNaFe2I8", "space_group": "P-3", "property": "altermagnetism and spin splitting", "method": {"name": "r²SCAN+U+rVV10 (U = 2.5 eV on Fe)", "program": "dft", "known_error": "Its classing of a given order agreed with a second analysis for all 137 antiferromagnets in our tests, so it is as sure as the calculated order and structure."}, "notes": ["The values leave out spin–orbit coupling.", "The remaining notes are on the crystal's structure and ground state.", "In our tests on five chlorides and bromides, the gap in r²SCAN with a U was up to 1.5 eV too narrow.", "With spin–orbit coupling a gap in r²SCAN+U+rVV10 is usually too narrow, so it needn't be nearer the real one than the gap without.", "r²SCAN+U+rVV10 can choose the wrong magnetic order, or give one to a crystal that really has none."], "caution": "The crystal's structure or ground state is in some doubt; see the notes after the results.", "structure": {"cell": {"a": 7.294, "c": 10.519}, "sites": [["Rb", "1a", 0, 0, 0], ["Na", "1b", 0, 0, 0.5], ["Fe", "2d", "1/3", "2/3", 0.2449], ["I", "2d", "1/3", "2/3", 0.0024], ["I", "6g", -0.0067, 0.3371, 0.3179]], "relaxed_in": "r²SCAN+U+rVV10 (U = 2.5 eV on Fe)", "starting_structure": "a calculated one from the Alexandria database"}, "values": {"is_altermagnet": false, "largest_spin_moment_within_a_sphere_μB": 3.83}, "ground_state": {"method": "r²SCAN+U+rVV10", "program": "dft", "energy_above_hull_meV_per_atom": 61, "magnetic_order": "antiferromagnetic"}, "notes_on_the_results": {"notes": ["In the calculated order, spins are opposed in 2/3 of the Fe–Fe pairs at 6.65 Å and in 2/3 at 6.82 Å. The real crystal's pattern can be another.", "It isn't an altermagnet, since a translation takes one spin's atoms to the other's, which makes the two spins' bands the same at every k-point. None of the orders that were searched is one.", "The remaining notes are on the crystal's structure and ground state.", "In its magnetic order, a distortion shifts atoms by up to 0.01 Å, which is averaged out in the structure that is given.", "The ground state's band edges weren't searched for again with spin–orbit coupling, so its gap with that may be too wide."]}}